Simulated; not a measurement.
{"formula": "YRhGa3Ge", "space_group": "I4mm", "property": "optical response and colour of a metal", "method": {"name": "r²SCAN", "program": "dft", "known_error": "In our tests on 21 metals, its reflectance near 633 nm missed the measured one by 4 percentage points in the median, but by 19 to 28 in copper, TiN and AuAl₂, and in an earlier test by 38 in VN."}, "notes": ["The spectrum is that of independent particles, without local fields or spin–orbit coupling. The free electrons' damping isn't calculated, but taken as 0.1 eV. The transitions between bands are smeared by 0.1 eV, and their lifetimes, which would smooth peaks and dips, are left out.", "A reflectance is a flat surface's at normal incidence, and the colour is that of its mirror reflection in daylight. They and ε are means over polarisations. The film is free-standing and has that mean ε, and the sunlight is AM1.5G. The sphere is far smaller than the wavelength, and a value for a range is a mean over photon energy.", "The lowest plasmon is taken as the first energy at which ε₁ rises through zero with an ε₂ under 2, or under 5 if that zero is sharp. The strongest peak of energy loss can lie far higher. Over 8 eV ε₁ often grazes zero, so the plasmon can be many eV wide, and another zero could have counted. Its energy hasn't been tested against measurement."], "structure": {"cell": {"a": 4.25, "c": 24.384}, "sites": [["Y", "2a", 0, 0, 0], ["Y", "2a", 0, 0, 0.2917], ["Rh", "2a", 0, 0, 0.1408], ["Rh", "2a", 0, 0, 0.8617], ["Ga", "4b", 0, 0.5, 0.0863], ["Ga", "4b", 0, 0.5, 0.196], ["Ga", "4b", 0, 0.5, 0.4071], ["Ge", "2a", 0, 0, 0.4984], ["Ge", "2a", 0, 0, 0.7653]], "relaxed_in": "r²SCAN", "starting_structure": "a calculated one, made by putting other elements into a structure from the Materials Project or the Crystallography Open Database and relaxing it with the learned potential PET-OMat"}, "values": {"unscreened_plasma_energy_of_free_electrons_eV": 4.03, "least_unscreened_plasma_energy_over_polarisations_eV": 2.49, "polarisation_of_plasmon_and_onset": "across c", "lowest_plasmon_eV": 14.98, "interband_onset_eV": null, "reflectance_percent": {"450 nm": 54, "550 nm": 56, "633 nm": 54, "650 nm": 54}, "permittivity_at_633_nm": {"ε1": 2.2, "ε2": 22}, "interband_ε2": {"0.5 eV": 76, "0.75 eV": 47, "1 eV": 36, "1.25 eV": 30, "1.5 eV": 23, "2 eV": 21, "3 eV": 14, "5 eV": 8.6}, "colour_CIELAB": {"L*": 79, "a*": -3, "b*": 1, "C*": 3}, "sunlight_absorbed_by_an_opaque_piece_percent": 41, "daylight_through_a_10_nm_film_percent": 19, "width_of_hyperbolic_range_eV": 0.0, "absorption_of_a_small_sphere_in_water_um2_per_um3": {"400 to 700 nm": 14, "700 to 1350 nm": 5.2}, "mean_interband_ε2_from_800_to_2500_nm": 39}, "ground_state": {"method": "r²SCAN", "program": "dft", "energy_above_hull_meV_per_atom": 56, "magnetic_order": "none"}, "notes_on_the_results": {"notes": ["The free electrons' plasma energy is 4.03 eV (4.6 across c and 2.5 along c). The plasmon is given for light polarised across c, where the crystal conducts best. That polarisation's ε₁ first rises through zero at 1.97 eV, but with an ε₂ of 18 that is too damped to count as a plasmon. The lowest zero that is sharp, or has little loss, is the plasmon at 14.98 eV.", "For light polarised across c, the ε₂ of the transitions between bands is already over 1 at 0.3 eV, the lowest energy that is looked at, so no onset is given. A clear window, in which it stays under 1 just above the plasmon, is looked for only where the plasmon lies under 5 eV.", "At 633 nm, by axis, ε is −0.14 + 18i across c and 6.7 + 30i along c. Depending on the polarisation, it reflects 52% across c and 57% along c, a contrast of 5 points.", "The absorption of a small sphere of it in water has no strong, clear peak between 0.5 and 5 eV, but rises to 63 μm² per μm³ by 5 eV. The sphere's plasmon needs ε₁ near −3.5 and a small ε₂.", "From 1.14 eV to 1.96 eV, ε₁ is negative for one polarisation and positive for another, and that is the widest of several such stretches. But to count as hyperbolic it has to be larger in size than ε₂ in both, and no such range is 0.05 eV wide. Within that stretch it comes nearest at 1.49 eV, where ε is −6.6 + 23i across c and 6.8 + 24i along c."]}, "run_times": {"this_property": ["r²SCAN single point with independent-particle optics (12 atoms, 288 k-points, 168 bands, k·p interpolation between the k-points): 2.4 min on 4 vCPUs (AMD EPYC)."]}}